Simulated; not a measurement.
{"formula": "BaNiIrSi2", "space_group": "I-4m2", "property": "plasma frequency and Fermi velocity", "method": {"name": "r²SCAN", "program": "The DFT code and BoltzTraP2 26.3.1", "known_error": "In our tests on 28 metals, its plasma frequencies missed the measured ones by 13% in the median and were mostly too high, most of all in the magnets Fe and FeSn, at 1.7 and 2.6 times the measured."}, "notes": ["BoltzTraP2 interpolated the bands from 210 irreducible k-points. The sums over the Fermi surface are at 300 K, without spin–orbit coupling. The plasma frequency is Drude's, unscreened. All electrons are taken to have one mean free path λ, which isn't calculated. Correlations that make electrons heavier are left out."], "structure": {"cell": {"a": 3.966, "c": 12.82}, "sites": [["Ba", "2a", 0, 0, 0], ["Ni", "2c", 0, 0.5, 0.25], ["Ir", "2d", 0, 0.5, 0.75], ["Si", "4e", 0, 0, 0.3449]], "relaxed_in": "r²SCAN", "starting_structure": "a calculated one from the Alexandria database"}, "values": {"plasma_frequency_eV": 3.55, "rms_fermi_velocity_1e5_m_per_s": 4.48, "resistivity_times_mean_free_path_1e-16_ohm_m2": 18.7, "lowest_plasma_frequency_eV": 1.89, "highest_plasma_frequency_eV": 4.13, "resistivity_times_mean_free_path_along_best_axis_1e-16_ohm_m2": 13.9, "resistivity_times_mean_free_path_along_worst_axis_1e-16_ohm_m2": 59.8}, "ground_state": {"method": "r²SCAN", "program": "dft", "energy_above_hull_meV_per_atom": 89, "magnetic_order": "none"}, "notes_on_the_results": {"notes": ["The plasma frequency is 4.13 eV in the ab plane and 1.89 along c, with a root mean square of 3.55. On their own k-mesh, these sums have 0.48 states per eV and atom at the Fermi level.", "The resistivity times λ is 13.9 × 10⁻¹⁶ Ω m² in the ab plane and 59.8 along c, with a harmonic mean of 18.7."]}, "run_times": {"this_property": ["r²SCAN single point with band energies, 3 runs (5 atoms, 512 k-points): from 34 s (bands at 87 k-points) to 53 s (bands at 210 k-points) on 4 vCPUs (Intel Xeon), summing to 2.3 min.", "BoltzTraP2, band interpolation and Boltzmann transport, 2 runs (5 atoms, 4 bands): 8 s (87 irreducible k-points) and 9 s (210 irreducible k-points) on 4 vCPUs (AMD EPYC).", "Together these used 10 vCPU-minutes."]}}